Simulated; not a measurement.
{"formula": "SrPdAgGa2", "space_group": "I-4m2", "property": "Bader charges", "method": {"name": "r²SCAN, with Bader's analysis of the density", "program": "our DFT code", "known_error": "In our tests on over 100 crystals, our DFT code's and VASP's mean charges of an element differed by 0.01 e in the median, and by about 0.3 e at most, in perchlorates, where our DFT code's match a calculation with all the electrons."}, "notes": ["A Bader charge is not an oxidation state: in a salt it's usually smaller, and in an alloy it also counts how the atoms share the space.", "Our own script averages the atoms' charges, and gives any maximum of the density on a bond between two like atoms of a non-metal or metalloid to those atoms.", "Electrons between the atoms, as in an electride, count as an atom's unless the density has a maximum there."], "values": {"mean_charges_e": {"Sr": 1.43, "Pd": -0.81, "Ag": -0.54, "Ga": -0.04}, "mean_basin_volumes_Å3": {"Sr": 19.1, "Pd": 23.6, "Ag": 22.6, "Ga": 19.7}}, "structure": {"cell": {"a": 4.569, "c": 10.035}, "sites": [["Sr", "2a", 0, 0, 0], ["Pd", "2c", 0, 0.5, 0.25], ["Ag", "2d", 0, 0.5, 0.75], ["Ga", "4e", 0, 0, 0.3696]], "relaxed_in": "r²SCAN", "starting_structure": "a calculated one from the Alexandria database"}, "ground_state": {"method": "r²SCAN", "program": "our DFT code", "energy_above_hull_meV_per_atom": 52, "magnetic_order": "none"}, "run_times": {"this_property": ["Our DFT code, r²SCAN single point with Bader charges (5 atoms, 864 k-points): 34 s on 4 vCPUs (Intel Xeon)."]}}